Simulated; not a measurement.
{"fragment": "cyclo[C(CH)CHCHCHCH]", "formula": "C6H5", "face": "HfSi(210)", "about": "Part of a network of reactions for the thermal atomic layer deposition of HfSi on itself. The slab was cut from the crystal at rev-vdW-DF2's lattice (a = 6.878, b = 3.778, c = 5.234 Å), and is 6.0 Å thick, with its lowest 42% of atoms held and Si outermost. In rev-vdW-DF2 it had the lowest surface energy of 39 endings of 9 low-index faces that aren't polar, each in its smallest cell, at chemical potentials midway between those of the film's equilibria with its two neighbouring solids. In rev-vdW-DF2's tests of this slab with Cl, CO and an adatom, a finer k-mesh than the energies' moved an energy of adsorption by up to 0.004 eV (0.2%), a wider cell (where the site was the same) by 0.009 eV (0.5%), and more held layers by 0.07 eV (4.1%), where the percentages are of those energies' mean size.", "method": "Plane-wave PAW DFT. rev-vdW-DF2 made the structures and vibrations, from starts that learned potentials proposed, and r²SCAN+rVV10, optB88-vdW and RPBE are single points on those structures. optB88-vdW is close kin to rev-vdW-DF2, so their agreement shows little, and RPBE has no dispersion, so it binds large fragments too weakly. A star marks what is adsorbed. Each fragment is alone in its cell on a clean face, where a film that grows is crowded and rough. Energies are electronic, with no zero-point energy unless they say so. The slab is Hf24Si24, with its lowest 20 atoms held, in a cell of 1.07 nm² by 22.5 Å, with a dipole correction. Its k-mesh is 2×2 shifted for structures and 3×3 for energies, which are extrapolated from a Gaussian smearing of 0.2 eV. Each energy had a search for lower electronic states. rev-vdW-DF2's also tested for a magnet, and the other methods have spin only where it found one. Free molecules and solids were relaxed in rev-vdW-DF2 too, in cells and meshes of their own, and each method has one cutoff for them and the slab. Atoms count as bonded within 1.22 times the sum of their covalent radii plus 0.1 Å, and hollows of different stacking aren't told apart. Wavenumbers are with the slab held still, so by the reduced mass the stretch of a bond to one of its atoms is too low, by up to about half where that atom is much the lighter.", "search": "The learned potential PET-MAD relaxed 112 starts, which were made by docking it at random sites. It then tried 96 changes to the lowest. Another learned potential relaxed 144 more starts. DFT relaxed 5 of the proposed structures.", "known_errors": ["Against 9 binding energies of H, O and small molecules on Ru, Rh and Ir, derived from measurements, the mean absolute error was 0.33 eV (29% of the mean size) in rev-vdW-DF2, 0.49 (43%) in r²SCAN+rVV10, 0.33 (29%) in optB88-vdW and 0.29 (25%) in RPBE. In rev-vdW-DF2, all of them were too strong. RPBE's error is mostly that of NH₃ and two alkanes, which it binds too weakly or not at all. In rev-vdW-DF2, 7 differences between them of over 0.2 eV (0.61 on average) were 25% off, and 100% had the right sign. So rev-vdW-DF2 missed our pass mark (0.2 eV and 25%, with differences under 50% off and 85% right in sign). Trends between faces are barely tested. No measured case had a halogen, a precursor or a large ligand, or was on Mo or a compound.", "A random 75 early fragments were searched again, about three times as hard and from another seed. In rev-vdW-DF2 that found a state over 0.1 eV lower (3% of a mean formation energy) in 6 of them, by at most 0.8 eV. The larger ones among them had had about 50 to 65 starts on PET-MAD, where later ones have 112."], "first_starts_that_became_something_else_on_PET-MAD": {"cyclo[CCHCHCHCHCH]*": 3}, "formation_energy_eV": {"reaction": "6 CH4(g) → cyclo[C(CH)CHCHCHCH]* + 9.5 H2(g)", "rev-vdW-DF2": 6.01, "r²SCAN+rVV10": 6.91, "optB88-vdW": 6.01, "RPBE": 8.0, "range": "1.99 eV, 30% of their mean size (0.90 eV without RPBE)", "signs": "agree"}, "in_rev-vdW-DF2": {"bonded": "C to 2 Hf and 1 Si; H to 1 Hf; C to 1 Hf (×5)", "bonds_to_the_slab_Å": {"C1–Si(s)": [1.89], "C1–Hf(s)": [2.37, 2.53], "H2–Hf(s)": [2.2], "C3–Hf(s)": [2.31], "C4–Hf(s)": [2.49], "C6–Hf(s)": [2.69], "C8–Hf(s)": [2.66], "C10–Hf(s)": [2.45]}, "own_bonds_Å": {"C1–C3": 1.45, "C3–C4": 1.45, "C4–C6": 1.41, "C6–C8": 1.42, "C3–C10": 1.44, "C8–C10": 1.41}, "bader_charge_e": -1.54, "bader_charges_e": {"C1": -1.06, "C3": -0.12, "C4": -0.16, "C6": -0.1, "C8": -0.12, "C10": -0.18}, "work_function_eV": {"clean": 4.4, "with_it": 4.06}, "d_band_centre_of_the_bonded_atoms_when_clean_eV": 1.42, "largest_move_of_a_slab_atom_Å": 0.48, "wavenumbers_cm-1": "87 153 182 189 293 344 399 563 587 621 689 759 781 792 827 831 889 921 1032 1043 1056 1133 1213 1263 1305 1360 1415 1420 2628 3109 3126 3140 3146", "poses_and_their_eV_above_it_on_the_structures_mesh": [["C to 2 Hf and 1 Si; H to 1 Hf; C to 1 Hf (×5)", 0.0], ["C to 1 Hf and 1 Si; C to 1 Hf (×5)", 0.1], ["C to 2 Hf and 1 Si; H to 1 Hf; C to 1 Hf (×2)", 0.21], ["C to 2 Hf and 1 Si; H to 1 Hf; C to 1 Hf (×2)", 0.25]], "structure_Å": "C1 0.00 0.00 1.04; H2 0.83 -0.72 1.30; C3 -1.10 0.06 1.99; C4 -1.98 -1.06 2.22; H5 -1.70 -2.11 2.17; C6 -3.27 -0.55 2.47; H7 -4.16 -1.14 2.66; C8 -3.22 0.87 2.40; H9 -4.06 1.54 2.56; C10 -1.89 1.26 2.14; H11 -1.50 2.28 2.13; Hf(s) 0.75 -1.25 -0.83; Hf(s) -2.32 0.08 0.03; Si(s) 0.21 1.56 0.00"}, "run_times": ["a search for a fragment's poses with the learned potential PET-MAD (59 atoms): 686 s on 16 vCPUs (Intel Xeon).", "relaxations with a learned potential, and not DFT (59 atoms): 24 s on one shared H100.", "rev-vdW-DF2 relaxation of a slab, 6 runs (48 to 59 atoms): 69 to 264 s each on 16 vCPUs (AMD EPYC, Intel Xeon).", "rev-vdW-DF2 single point on a slab, with a search for lower electronic states, 4 runs (48 to 59 atoms): 25 to 255 s each on 16 vCPUs (AMD EPYC, Intel Xeon).", "r²SCAN+rVV10 single point on a slab, with a search for lower electronic states, 2 runs (48 to 59 atoms): 90 to 312 s each on 16 vCPUs (AMD EPYC, Intel Xeon).", "optB88-vdW single point on a slab, with a search for lower electronic states, 2 runs (48 to 59 atoms): 50 to 88 s each on 16 vCPUs (AMD EPYC, Intel Xeon).", "RPBE single point on a slab, with a search for lower electronic states, 2 runs (48 to 59 atoms): 24 to 78 s each on 16 vCPUs (AMD EPYC, Intel Xeon).", "rev-vdW-DF2 force constants of an adsorbate by finite differences in the DFT code, 2 runs (59 atoms): 379 to 648 s each on 16 vCPUs (AMD EPYC, Intel Xeon)."]}